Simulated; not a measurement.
{"material": "amorphous SiO₂/largely crystalline HfO₂ with an oxide layer of 50% Ag and 50% Ge", "family": "dipole layers between amorphous silica and largely crystalline hafnia", "design": {"dopant": "Ag", "codopant": "Ge", "share": 50}, "added_cations_1e14_per_cm2": {"Ag": 3.63, "Ge": 3.63}, "method": "Learned potentials made this structure. NEP89 quenched the two films, and PET-MAD relaxed them, and then, with every mass set to 25 u, melted the middle of the stack at 5000 K, held it at 3200 K for 4.5 ps, cooled it to 1400 K in 9 ps and then to 100 K, and relaxed it. r²SCAN at 500 eV (PAW, Γ point, dipole correction) then relaxed it for up to 12 steps, towards 0.12 eV/Å. Atoms tagged 0 stayed where the potentials put them, and those tagged 2 moved as one body. The undoped stacks' and crystalline oxides' values were calculated beforehand in the DFT code, with the same PAW files. A threshold shift is the vacuum step of a blank, which is the same stack with a layer of HfO₂, less this stack's.", "check_against_measurements": "This method missed its check: for six elements, differences between mean shifts were 0.32 V off, where 0.25 was allowed and predicting no change gives 0.44. That supports a large change's direction, and not its size. The other quantities are unchecked. No measured shift was compared for Ag. No measured shift was compared for Ge.", "limits": "There is no silicon channel, gate metal or fixed charge, and the layer was put at the interface by hand. The potentials have no explicit long-range electrostatics. PET-MAD's energies favour large dipoles more than r²SCAN's do, so it probably exaggerates differences between layers. The slab's free faces can set its gap. The melt's height is fixed by an assumed volume for each oxide, which the added thickness mostly repeats.", "note": "This is one small glass. Its step scatters from glass to glass by 0.6 to 1.2 V, depending on the layer, so only the mean of many is a prediction. A state's shares are as the DFT code divides it among the atoms, and another division would give other shares.", "zero_of_the_shifts": "The blank only adds HfO₂ to HfO₂, which should shift nothing, yet its vacuum step lies 0.26 ± 0.05 V from that of the stack with no layer, for an unknown cause. So the zero of these shifts is unsure by about that much, and those from the blank were mostly more negative than the measured ones.", "threshold_shift_of_all_cells_V": {"mean": -0.768, "standard_error": 0.079, "cells": 123, "mean_from_the_stack_with_no_layer": -0.512}, "r2SCAN": {"vacuum_step_hafnia_less_silica_eV": 0.106, "slab_gap_eV": 2.838, "highest_filled_state_shares": {"Si": 0.0, "O": 0.41, "Hf": 0.02, "Ge": 0.0, "Ag": 0.57}, "lowest_empty_state_shares": {"Si": 0.09, "O": 0.55, "Hf": 0.05, "Ge": 0.04, "Ag": 0.28}, "threshold_shift_V": -1.707, "largest_force_left_eV_per_angstrom": 0.108, "dopants": {"Ag": {"effective_coordination_number": 3.05, "oxygen_bond_angstrom": 2.32, "share_of_its_oxygens_on_Si": 0.33, "share_of_its_oxygens_on_Hf": 0.75}, "Ge": {"effective_coordination_number": 4.43, "oxygen_bond_angstrom": 1.8, "share_of_its_oxygens_on_Si": 0.11, "share_of_its_oxygens_on_Hf": 0.89}}, "Si_O_Si_bridges": 45, "oxygens_on_one_Si": 6, "O_O_bonds": 0}, "structure_from_the_learned_potentials": {"cell_angstrom": [10.5, 10.5, 29.0], "elements": "Si Si Si Si O Si O O O O O O O O Si O Si O O O O Si Si O Si O Si Si O Si O Si O O Si O O Si Si O Si O O O Si O Si O O O O O O O O Si O O O Si O O O O O O Si O O O Si O O O O Hf Hf Hf O O Hf O Hf O Hf O O Hf O O Hf Hf O O Hf Hf O O Hf Hf O O O O Hf O O Hf O Hf O O Hf O O O O O O O Hf O O O O Hf Hf O O O O O Hf Hf O O O O O O O O Hf Hf O O O O Ge O Ag O Ge Ag O O O Ge Ag O Ag Ge", "tags": "101101010100101010011001100100000010100100011100110111110010110101011110122222222111122111122121111111221112212121212212111211212211122212122222111111111111111111", "positions_angstrom": [[5.34, 10.217, 12.025], [0.029, 0.477, 6.384], [5.277, 2.392, 13.219], [2.469, 1.799, 10.253], [0.359, 4.674, 5.745], [8.04, 3.125, 11.712], [9.82, 3.483, 7.767], [8.886, 1.686, 11.935], [0.684, 6.24, 7.954], [6.916, 0.056, 12.01], [0.181, 1.954, 5.732], [3.672, 9.9, 8.036], [9.946, 7.592, 10.219], [10.15, 7.222, 5.756], [4.171, 3.99, 9.604], [7.643, 7.976, 5.834], [10.254, 6.247, 9.324], [6.54, 6.491, 7.632], [8.519, 3.264, 5.464], [4.908, 10.178, 10.439], [2.305, 0.451, 11.149], [5.299, 6.483, 8.644], [2.772, 0.63, 7.435], [5.761, 1.936, 14.675], [8.412, 0.14, 11.516], [7.267, 3.893, 7.686], [9.726, 9.904, 8.905], [1.661, 4.501, 11.057], [4.418, 3.445, 8.135], [9.18, 8.419, 6.26], [9.658, 9.838, 5.585], [4.358, 3.107, 6.565], [4.987, 6.878, 5.553], [2.139, 1.494, 8.663], [8.516, 5.857, 13.387], [1.559, 10.446, 6.592], [5.108, 8.896, 12.893], [0.732, 6.16, 6.324], [6.57, 6.749, 6.043], [5.241, 7.938, 9.299], [3.713, 6.039, 6.216], [9.44, 8.628, 7.879], [3.912, 6.239, 7.82], [4.161, 3.564, 13.32], [4.196, 9.171, 9.416], [2.9, 4.863, 10.069], [8.556, 4.02, 8.641], [9.779, 0.637, 7.829], [4.606, 1.039, 12.617], [9.643, 6.835, 12.697], [2.232, 6.563, 5.823], [1.404, 2.866, 10.918], [5.358, 5.186, 9.709], [9.243, 9.424, 12.184], [8.192, 3.338, 10.086], [10.064, 8.069, 11.799], [7.074, 5.351, 5.393], [8.817, 5.601, 8.964], [8.646, 4.381, 12.557], [9.993, 3.36, 6.156], [0.414, 5.258, 10.424], [2.098, 4.401, 15.357], [3.708, 4.437, 5.868], [0.637, 9.812, 9.638], [3.584, 1.677, 6.476], [1.888, 4.887, 12.599], [7.146, 3.866, 6.062], [3.928, 2.57, 10.394], [2.88, 8.551, 10.124], [8.551, 10.348, 9.921], [1.73, 9.467, 10.769], [5.812, 2.971, 5.831], [2.924, 1.884, 17.388], [0.775, 6.61, 23.554], [7.778, 6.609, 23.547], [4.278, 10.491, 22.076], [6.027, 2.655, 23.177], [7.777, 10.493, 22.078], [6.027, 4.126, 21.784], [9.529, 6.654, 21.591], [9.526, 2.655, 23.183], [7.022, 6.502, 13.27], [4.006, 8.839, 17.828], [7.887, 2.602, 19.457], [0.407, 9.509, 18.385], [6.028, 6.653, 21.591], [9.528, 4.126, 21.793], [6.905, 1.99, 16.232], [4.391, 8.92, 15.809], [4.347, 5.36, 19.957], [5.283, 7.647, 14.512], [7.778, 5.24, 22.074], [7.773, 3.803, 23.604], [2.724, 7.34, 17.478], [0.778, 5.242, 22.079], [1.62, 3.216, 17.068], [5.612, 2.769, 17.719], [1.052, 1.805, 15.262], [7.744, 5.624, 16.529], [2.707, 1.324, 19.385], [9.233, 0.319, 18.252], [3.947, 6.242, 14.134], [2.524, 1.406, 21.594], [2.526, 9.379, 21.793], [9.739, 1.936, 19.38], [1.164, 2.756, 19.162], [6.627, 0.432, 17.685], [0.775, 10.493, 22.08], [6.029, 1.403, 21.594], [5.933, 6.746, 19.509], [2.523, 6.657, 21.596], [6.284, 8.446, 18.422], [4.277, 5.241, 22.075], [7.774, 5.921, 19.931], [4.279, 6.608, 23.55], [8.98, 8.422, 18.618], [9.526, 9.377, 21.788], [4.278, 3.8, 23.602], [4.286, 2.775, 19.725], [6.028, 9.375, 21.787], [6.084, 1.591, 19.456], [4.433, 0.224, 19.843], [0.353, 9.964, 16.411], [0.776, 1.36, 23.555], [9.443, 5.804, 17.613], [9.662, 6.581, 19.436], [2.527, 2.655, 23.18], [7.456, 10.494, 20.044], [7.776, 9.051, 23.604], [0.774, 9.053, 23.605], [0.736, 0.324, 19.923], [6.588, 7.079, 15.846], [2.515, 6.412, 19.291], [2.526, 7.905, 23.181], [4.278, 9.05, 23.604], [0.777, 3.803, 23.607], [2.455, 10.015, 18.241], [7.777, 1.36, 23.553], [4.092, 7.777, 19.556], [4.276, 1.358, 23.549], [2.527, 4.127, 21.791], [9.526, 1.406, 21.597], [6.027, 7.903, 23.177], [9.526, 7.904, 23.177], [8.971, 5.754, 14.914], [6.494, 2.92, 12.211], [2.954, 4.629, 18.004], [10.161, 2.447, 17.278], [7.665, 9.662, 18.515], [1.105, 8.603, 11.98], [0.878, 6.192, 16.391], [8.543, 1.073, 15.451], [10.143, 1.056, 16.095], [2.834, 0.167, 15.516], [7.469, 3.806, 16.021], [0.767, 5.404, 19.942], [5.847, 5.396, 17.976], [4.612, 4.098, 18.509], [5.988, 5.834, 11.633], [0.872, 7.8, 19.3], [0.519, 2.229, 13.198], [3.046, 4.776, 13.958]]}, "structure_after_r2SCAN": {"cell_angstrom": [10.5, 10.5, 29.0], "elements": "Si Si Si Si O Si O O O O O O O O Si O Si O O O O Si Si O Si O Si Si O Si O Si O O Si O O Si Si O Si O O O Si O Si O O O O O O O O Si O O O Si O O O O O O Si O O O Si O O O O Hf Hf Hf O O Hf O Hf O Hf O O Hf O O Hf Hf O O Hf Hf O O Hf Hf O O O O Hf O O Hf O Hf O O Hf O O O O O O O Hf O O O O Hf Hf O O O O O Hf Hf O O O O O O O O Hf Hf O O O O Ge O Ag O Ge Ag O O O Ge Ag O Ag Ge", "tags": "101101010100101010011001100100000010100100011100110111110010110101011110122222222111122111122121111111221112212121212212111211212211122212122222111111111111111111", "positions_angstrom": [[5.398, 10.052, 12.045], [0.029, 0.477, 6.384], [5.425, 2.237, 13.137], [2.489, 1.795, 10.25], [0.359, 4.674, 5.745], [8.078, 3.017, 11.62], [9.82, 3.483, 7.767], [8.928, 1.605, 11.896], [0.684, 6.24, 7.954], [6.96, -0.043, 12.025], [0.181, 1.954, 5.732], [3.672, 9.9, 8.036], [10.005, 7.58, 10.192], [10.15, 7.222, 5.756], [4.188, 3.976, 9.605], [7.643, 7.976, 5.834], [10.272, 6.22, 9.329], [6.54, 6.491, 7.632], [8.519, 3.264, 5.464], [4.94, 10.131, 10.456], [2.35, 0.438, 11.124], [5.299, 6.483, 8.644], [2.772, 0.63, 7.435], [6.199, 1.831, 14.469], [8.445, 0.057, 11.523], [7.267, 3.893, 7.686], [9.726, 9.904, 8.905], [1.695, 4.474, 11.034], [4.418, 3.445, 8.135], [9.18, 8.419, 6.26], [9.658, 9.838, 5.585], [4.358, 3.107, 6.565], [4.987, 6.878, 5.553], [2.139, 1.494, 8.663], [8.687, 5.743, 13.256], [1.559, 10.446, 6.592], [5.221, 8.675, 12.822], [0.732, 6.16, 6.324], [6.57, 6.749, 6.043], [5.253, 7.94, 9.275], [3.713, 6.039, 6.216], [9.44, 8.628, 7.879], [3.912, 6.239, 7.82], [4.303, 3.383, 13.3], [4.207, 9.168, 9.414], [2.901, 4.843, 10.006], [8.556, 4.02, 8.641], [9.779, 0.637, 7.829], [4.671, 0.869, 12.674], [9.827, 6.735, 12.63], [2.232, 6.563, 5.823], [1.411, 2.852, 10.883], [5.367, 5.183, 9.701], [9.28, 9.338, 12.169], [8.237, 3.241, 10.013], [10.15, 8.024, 11.78], [7.074, 5.351, 5.393], [8.817, 5.601, 8.964], [8.69, 4.302, 12.393], [9.993, 3.36, 6.156], [0.428, 5.219, 10.417], [2.261, 4.201, 15.25], [3.708, 4.437, 5.868], [0.638, 9.829, 9.641], [3.584, 1.677, 6.476], [2.043, 4.838, 12.55], [7.146, 3.866, 6.062], [3.95, 2.559, 10.399], [2.878, 8.538, 10.078], [8.54, 10.288, 9.918], [1.754, 9.469, 10.747], [5.812, 2.971, 5.831], [3.374, 1.528, 17.121], [1.338, 6.092, 23.264], [8.341, 6.092, 23.256], [4.841, 9.973, 21.786], [6.59, 2.138, 22.886], [8.34, 9.975, 21.788], [6.59, 3.608, 21.494], [10.092, 6.137, 21.301], [10.089, 2.137, 22.893], [7.251, 6.512, 13.129], [4.663, 8.572, 17.802], [8.413, 2.13, 19.201], [0.989, 9.04, 18.079], [6.591, 6.136, 21.301], [10.091, 3.608, 21.502], [7.407, 1.556, 15.963], [5.022, 8.72, 15.784], [4.897, 4.872, 19.683], [5.636, 7.345, 14.473], [8.341, 4.723, 21.783], [8.336, 3.285, 23.314], [3.356, 7.017, 17.304], [1.341, 4.725, 21.789], [2.038, 2.845, 16.86], [6.107, 2.258, 17.448], [1.477, 1.507, 15.014], [8.194, 5.15, 16.43], [3.204, 0.906, 19.102], [9.794, -0.174, 17.937], [4.168, 6.068, 14.054], [3.087, 0.889, 21.304], [3.089, 8.861, 21.502], [10.257, 1.429, 19.14], [1.661, 2.304, 18.958], [7.201, -0.039, 17.399], [1.338, 9.975, 21.789], [6.592, 0.885, 21.303], [6.493, 6.256, 19.25], [3.086, 6.139, 21.305], [6.885, 7.979, 18.212], [4.84, 4.724, 21.785], [8.346, 5.456, 19.612], [4.842, 6.09, 23.259], [9.566, 7.937, 18.294], [10.089, 8.86, 21.497], [4.841, 3.283, 23.312], [4.826, 2.272, 19.481], [6.591, 8.857, 21.497], [6.654, 1.108, 19.172], [5.001, -0.319, 19.422], [0.928, 9.562, 16.099], [1.34, 0.843, 23.264], [10.01, 5.348, 17.328], [10.244, 6.117, 19.152], [3.09, 2.137, 22.889], [8.052, 10.019, 19.753], [8.339, 8.534, 23.314], [1.337, 8.535, 23.314], [1.249, -0.159, 19.641], [6.85, 6.497, 15.716], [3.091, 5.987, 19.036], [3.089, 7.388, 22.89], [4.841, 8.532, 23.313], [1.34, 3.285, 23.316], [2.974, 9.638, 17.99], [8.34, 0.842, 23.263], [4.695, 7.317, 19.387], [4.839, 0.841, 23.258], [3.09, 3.61, 21.5], [10.09, 0.888, 21.307], [6.59, 7.386, 22.886], [10.089, 7.386, 22.887], [9.183, 5.463, 14.725], [6.514, 2.816, 12.014], [3.498, 4.194, 17.735], [10.64, 1.975, 17.08], [8.264, 9.192, 18.217], [1.166, 8.6, 11.965], [1.457, 6.188, 16.348], [9.048, 0.631, 15.159], [10.64, 0.632, 15.849], [3.315, -0.197, 15.306], [8.162, 3.301, 15.958], [1.342, 4.943, 19.64], [6.412, 4.844, 17.763], [5.123, 3.602, 18.259], [6.105, 5.888, 11.554], [1.437, 7.372, 19.088], [0.54, 2.208, 13.188], [3.222, 4.632, 13.89]]}, "run_times": ["melt and quench of 2 cells with the learned potential PET-MAD, 64 runs (162 atoms): 2,078 to 6,622 s each on 4 vCPUs (AMD EPYC, Intel Xeon).", "r²SCAN relaxation, 127 runs (162 atoms): 109 to 910 s each on 16 vCPUs (AMD EPYC, Intel Xeon).", "HSE06 single point, 3 runs (162 atoms): 580 to 706 s each on 16 vCPUs (AMD EPYC)."]}